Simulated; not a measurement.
{"what": "Modifying a surface, as before an etch: O replaced by S, on bare anatase TiO₂(101)", "coverage": "9 exchanges in the cell, which is 7.8 per nm², or 3/2 for each (1×1) cell of the unreconstructed face", "series": "The coverage changes, through 1, 2, 3, 4, 6 and 9 in the cell.", "method": "Plane-wave PAW DFT in our DFT code, with a smooth cutoff centred on 570 eV, a Γ-centred 2×2 mesh, a dipole correction, and Gaussian smearing of 0.02 eV, extrapolated to zero. Slabs and gases were relaxed in r²SCAN+rVV10. RPBE, rev-vdW-DF2 and HSE06 are single points on the r²SCAN+rVV10 structures and lattice, and of those only rev-vdW-DF2 has dispersion. The cell keeps the untreated lattice, so a modified layer can be strained. Energies have no zero-point, thermal or spin–orbit terms, and none is a barrier. Each slab's energy had a search for lower electronic states, spin-polarised ones included (a lighter one in HSE06). Each gas is the lowest of a few shapes, in each functional's own lowest spin, which needn't be the measured ground state.", "starting_surface": "Ti₄₈O₉₆, over 116.0 Å². The slab was cut from the bulk crystal, with 4 corrugated layers, of which the lowest is held. Its back is bare and relaxed.", "search": "Basin hopping with short anneals, on the learned potentials PET-MAD-XS and PET-MAD-S (1.6), which have no spin, tried 11,848 structures, with the added atoms on the surface, in its bonds and beneath it. The surface's own atoms could move, but none was added or lost beyond the exchange, which fixes only the net composition. A structure didn't count if a molecule had come off, if two like added atoms had bonded, if one lay among the held atoms, or if it stood over 6 Å above the starting top. DFT calculated 16 of them and relaxed 10, with PET-MAD-S choosing the optimiser's steps. The lowest in this cell needn't be the real surface's form, nor one that it can reach.", "known_errors": "This surface's values haven't been checked against measurements. On elemental metals, r²SCAN+rVV10 overbound 14 measured adatoms by a mean 12% of their bonds (0.41 eV), and RPBE erred by 5%. Against nine measured enthalpies of reactions among main-group gases, the bare electronic energies were off by a mean 2% (0.16 eV) in r²SCAN+rVV10, 8% in RPBE, 5% in rev-vdW-DF2 and 2% in HSE06. Against four of tungsten's fluorides, which also lack spin–orbit coupling, r²SCAN+rVV10 overbound by a mean 7% (0.9 eV). Removal energies haven't been checked against measurements, and aren't etch rates. They can jump by several eV between coverages, with how well the hole heals. Of about 1,600 whose remaining atoms another calculation also reached, a fifth were over 10% lower with the rest in its lowest known form. RPBE's removal energies can be far below the others'. In one test each on Si, TiN and HfO₂, relaxing the slabs in RPBE at its own volume raised them by 1, 5 and 19% (up to 0.65 eV), which closed under a fifth of that difference. A second search, twice as hard and from another seed, ended over 0.05 eV a cell above or below the first in 3 of 78 plain overlayers, and in 33 of 76 rebuilt layers. Those 33 differed by a median 3% of the mean reaction energy (0.04 eV), and four by over 10%. On the same structures and one k-point, VASP differed from our DFT code by a mean 0.7% in both 173 reaction energies (0.01 eV) and 100 removal energies (0.03 eV).", "lowest_structure_in_r²SCAN+rVV10": "The added atoms lie on the surface, and break none of its back bonds.", "reaction_energies_eV (negative is downhill)": [{"reaction": "O(surface) + H₂S(g) → S(surface) + H₂O(g)", "mean_from_the_starting_surface": {"r²SCAN+rVV10": 0.53, "RPBE": 0.63, "rev-vdW-DF2": 0.48, "HSE06": 0.54}, "methods_on_its_sign": "they agree", "mean_from_6_to_9_in_the_cell": {"r²SCAN+rVV10": 1.13, "RPBE": 1.09, "rev-vdW-DF2": 0.99, "HSE06": 1.11}}, {"reaction": "O(surface) + 1/2 S₂(g) → S(surface) + 1/2 O₂(g)", "mean_from_the_starting_surface": {"r²SCAN+rVV10": 2.2, "RPBE": 2.22, "rev-vdW-DF2": 2.14, "HSE06": 2.21}, "methods_on_its_sign": "they agree"}], "the_modified_layer": {"about": "All in r²SCAN+rVV10, as means over each group. For the surface's own atoms, two numbers are the values before and after the modification. Bonds are judged by distance. A back bond joins two of the starting surface's atoms, other than H and terminal groups, and counts as broken once it's 25% longer or another atom has gone into it. ICOHP (more negative for a stronger covalent bond, and not a bond energy) and the bond order ICOBI come from our DFT code's own, still provisional projection, and compare only between bonds of the same elements. Bader's charges are left out where their basins are in doubt. Löwdin's depend on the projection, and show only trends.", "added_atoms": [{"atoms": "6 S, bonded to 2 Ti", "height_over_those_Å": 1.76, "Bader_charge_e": -0.8, "Löwdin_charge_e": -0.34, "S–Ti": {"length_Å": 2.309, "range_Å": [2.19, 2.47], "ICOHP_eV": -4.22, "ICOBI": 1.01}}, {"atoms": "3 S, bonded to 3 Ti", "height_over_those_Å": 1.33, "Bader_charge_e": -0.91, "Löwdin_charge_e": -0.33, "S–Ti": {"length_Å": 2.368, "range_Å": [2.31, 2.42], "ICOHP_eV": -3.42, "ICOBI": 0.69}}], "lowest_and_highest_added_atom_over_the_starting_top_Å": [0.29, 0.68], "mean_distance_to_the_nearest_like_added_atom_Å": {"S": 3.01}, "the_surface's_atoms": [{"atoms": "4 Ti, bonded to 1 S of the added atoms", "rise_Å": -0.08, "Bader_charge_e": [2.33, 2.21], "change_of_Löwdin_charge_e": -0.16, "back_bonds_an_atom": {"before": 5.8, "kept": 4.8, "lost_in_the_exchange": 1.0}, "kept_back_bonds": {"to": "O", "length_Å": [1.986, 1.954], "ICOHP_eV": [-3.91, -4.09], "ICOBI": [0.574, 0.579]}}, {"atoms": "7 Ti, bonded to 2 S of the added atoms", "rise_Å": 0.02, "Bader_charge_e": [2.31, 2.09], "change_of_Löwdin_charge_e": -0.26, "back_bonds_an_atom": {"before": 5.4, "kept": 3.4, "lost_in_the_exchange": 2.0}, "kept_back_bonds": {"to": "O", "length_Å": [1.963, 1.933], "ICOHP_eV": [-4.17, -4.38], "ICOBI": [0.624, 0.643]}}, {"atoms": "1 Ti, bonded to 3 S of the added atoms", "rise_Å": 0.21, "Bader_charge_e": [2.29, 1.97], "change_of_Löwdin_charge_e": -0.41, "back_bonds_an_atom": {"before": 5.0, "kept": 2.0, "lost_in_the_exchange": 3.0}, "kept_back_bonds": {"to": "O", "length_Å": [1.903, 1.926], "ICOHP_eV": [-4.86, -4.53], "ICOBI": [0.768, 0.685]}}], "broken_back_bonds_in_the_cell": 0}, "levels_eV": {"about": "The edges are the highest filled and lowest empty levels on the mesh, from the vacuum over the top face. The whole slab's are often states of its untreated back, so the upper half's take only levels with a third or more of their weight above about the starting slab's middle, and can jump by 1 eV or more as a level crosses that share. They are a thin slab's, which may be surface states, and aren't the bulk's ionisation energy or electron affinity.", "edges": {"r²SCAN+rVV10": {"before": {"whole_slab": [-7.74, -5.0], "upper_half": [-7.74, -5.0]}, "after": {"whole_slab": [-6.6, -5.79], "upper_half": [-6.6, -5.79]}}, "HSE06": {"before": {"whole_slab": [-8.47, -4.59], "upper_half": [-8.47, -4.59]}, "after": {"whole_slab": [-6.93, -5.41], "upper_half": [-6.93, -5.41]}}}, "rise_of_the_vacuum_level_over_the_held_atoms'_potential": {"r²SCAN+rVV10": 0.87, "RPBE": 0.85, "rev-vdW-DF2": 0.71, "HSE06": 0.9}}, "other_structures": {"others_that_r²SCAN+rVV10_relaxed_to_within_0.01_to_0.2_eV_a_cell": 2, "some_with_other_sites_or_bonds (which needn't be the next lowest)": [{"r²SCAN+rVV10_energy_above_this_one_eV_a_cell": 0.12, "added_atoms": "6 S bonded to 2 Ti; 2 S bonded to 3 Ti; 1 S bonded to 3 Ti, with at least one of those over 0.6 Å above it. Broken bonds of the surface's own: 0."}]}, "structure": {"about": "Relaxed in r²SCAN+rVV10, in Cartesian Å, and without its 102 deepest atoms.", "cell": [[11.325, 0.0, 0.0], [0.0, 10.247, 0.0], [0.0, 0.0, 32.0]], "added": ["S 3.99 7.76 15.48", "S 1.59 2.62 15.46", "S 9.47 2.53 15.44", "S 0.02 8.08 15.42", "S 7.35 7.96 15.37", "S 5.87 2.85 15.36", "S 9.38 5.45 15.17", "S 1.90 5.45 15.15", "S 3.80 0.38 15.09"], "others": ["Ti 11.31 6.23 14.13", "O 5.68 5.66 14.10", "O 7.56 0.53 14.08", "Ti 3.86 6.15 14.00", "Ti 7.46 6.18 13.99", "Ti 5.78 1.05 13.98", "Ti 1.79 1.03 13.97", "O 11.29 0.57 13.94", "Ti 9.43 0.98 13.89", "Ti 3.79 8.99 13.37", "Ti 1.85 3.86 13.37", "Ti 9.45 3.86 13.35", "O 3.74 4.25 13.33", "O 9.42 9.31 13.31", "O 1.92 9.39 13.30", "Ti 5.66 3.90 13.30", "Ti 0.01 9.02 13.30", "Ti 7.53 9.02 13.29", "O 11.31 4.40 13.27", "O 7.61 4.32 13.24", "O 5.63 9.46 13.21", "O 0.00 7.17 12.56", "O 3.69 7.18 12.54", "O 1.99 2.09 12.52", "O 7.63 7.18 12.51", "O 5.58 2.07 12.51", "O 9.41 2.10 12.48", "O 1.87 4.27 11.35", "O 3.77 9.39 11.34", "O 9.45 4.27 11.33", "O 5.67 4.26 11.32", "O 11.32 9.37 11.32", "O 7.55 9.38 11.31"]}, "run_times": ["r²SCAN+rVV10 relaxation of the starting surface in our DFT code, with other functionals' single points (144 atoms): 764 s on 16 vCPUs (AMD EPYC).", "r²SCAN+rVV10 relaxations of a gas in our DFT code, with other functionals' single points, 4 runs (2 to 3 atoms): 143 to 800 s each on 8 vCPUs (AMD EPYC).", "relaxations with the treatment undone, on the learned potential PET-MAD-S (1.6): 205 s on 16 vCPUs (Intel Xeon).", "HSE06 single points in our DFT code, from r²SCAN+rVV10's states, 2 runs (144 atoms): 64 to 65 s each on one H100.", "basin hopping on the learned potentials PET-MAD-XS and PET-MAD-S (1.6), 2 runs (144 atoms): 3,622 to 4,204 s each on 16 vCPUs (Intel Xeon).", "r²SCAN+rVV10 relaxations of a coverage's candidates in our DFT code, with other functionals' single points (144 atoms): 21,954 s on 16 vCPUs (Intel Xeon Platinum 8259CL)."]}